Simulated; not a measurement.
{"formula": "LaMg2Ni2", "space_group": "I4/mmm", "property": "plasma frequency and Fermi velocity", "method": {"name": "r²SCAN", "program": "The DFT code and BoltzTraP2 26.3.1", "known_error": "In our tests on 28 metals, its plasma frequencies missed the measured ones by 13% in the median and were mostly too high, most of all in the magnets Fe and FeSn, at 1.7 and 2.6 times the measured."}, "notes": ["BoltzTraP2 interpolated the bands from 187 irreducible k-points. The sums over the Fermi surface are at 300 K, without spin–orbit coupling. The plasma frequency is Drude's, unscreened. All electrons are taken to have one mean free path λ, which isn't calculated. Correlations that make electrons heavier are left out."], "structure": {"cell": {"a": 4.078, "c": 11.72}, "sites": [["La", "2a", 0, 0, 0], ["Mg", "4d", 0, 0.5, 0.25], ["Ni", "4e", 0, 0, 0.4]], "relaxed_in": "r²SCAN", "starting_structure": "a calculated one from the Alexandria database"}, "values": {"plasma_frequency_eV": 4.38, "rms_fermi_velocity_1e5_m_per_s": 4.96, "resistivity_times_mean_free_path_1e-16_ohm_m2": 13.4, "lowest_plasma_frequency_eV": 4.31, "highest_plasma_frequency_eV": 4.53, "resistivity_times_mean_free_path_along_best_axis_1e-16_ohm_m2": 12.4, "resistivity_times_mean_free_path_along_worst_axis_1e-16_ohm_m2": 14.0}, "ground_state": {"method": "r²SCAN", "program": "dft", "energy_above_hull_meV_per_atom": 46, "magnetic_order": "none"}, "notes_on_the_results": {"notes": ["The plasma frequency is 4.31 eV in the ab plane and 4.53 along c, with a root mean square of 4.38. On their own k-mesh, these sums have 0.58 states per eV and atom at the Fermi level.", "The resistivity times λ is 14.0 × 10⁻¹⁶ Ω m² in the ab plane and 12.4 along c, with a harmonic mean of 13.4.", "The remaining notes are on the crystal's structure and ground state.", "Another structure of this formula, one from Alexandria in space group C2/m, lies 34 meV per atom below the crystal."]}, "run_times": {"this_property": ["r²SCAN single point with band energies, 3 runs (5 atoms, 512 k-points): from 16 s (bands at 187 k-points) to 38 s (bands at 320 k-points) on 4 vCPUs (Intel Xeon), summing to 73 s.", "BoltzTraP2, band interpolation and Boltzmann transport, 2 runs (5 atoms, 5 bands): 5 s (87 irreducible k-points) and 5 s (187 irreducible k-points) on 4 vCPUs (AMD EPYC).", "Together these used 5.5 vCPU-minutes."]}}